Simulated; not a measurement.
{"formula": "MnIrZn2", "space_group": "Fm-3m", "property": "magnetic ground state among collinear orders", "method": {"name": "r²SCAN", "program": "dft", "known_error": "On metals of V to Ni other than oxides and halides in our tests, it told rightly whether a magnet has a net moment or is an antiferromagnet in 82 of 96, made strong magnets' net moments 14% too large on average, and gave moments to 13 of 22 that have no magnetic order. Its competing phases and elements may have used any of our builds. Put on one zero, their energies agreed within 0.13 meV per atom in nine of ten, but about one magnetic run in fifty ended in another state."}, "notes": ["The moments are spins alone, and a site's is that within a sphere whose radius is about 0.4 of its atom's shortest bond.", "The values with spin–orbit coupling rest on a further run, with no atom moved and the spins started along c. All the others leave it out.", "Plain r²SCAN's moments in the antiferromagnetic metals that we tested were about right where the measured ones are large, but 1 to 2 μB too high where those are about 2 μB or less. Plain r²SCAN also gives moments, small or large, to many metals that have no magnetic order."], "caution": "Some of these results are doubtful; see the notes after them.", "structure": {"cell": {"a": 6.03}, "sites": [["Mn", "4a", 0, 0, 0], ["Ir", "4b", 0.5, 0.5, 0.5], ["Zn", "8c", 0.25, 0.25, 0.25]], "relaxed_in": "r²SCAN", "starting_structure": "a calculated one from the Open Quantum Materials Database"}, "values": {"magnetic_order": "antiferromagnetic", "kind_of_order_is_decided_in_this_method": true, "net_moment_μB_per_formula_unit": 0.0, "site_moments_μB": {"Mn": [3.85, -3.85]}, "with_spin_orbit": {"sizes_of_spin_moments_μB": {"Mn": 3.84}}, "without_it_on_the_same_k_points": {"sizes_of_spin_moments_μB": {"Mn": 3.84}}, "list_of_orders": [{"order": "the ground state's order (spins opposed in half of the Mn–Mn pairs at 4.26 Å and all at 6.02 Å)", "energy_meV_per_magnetic_atom": -121}, {"order": "parallel spins", "energy_meV_per_magnetic_atom": 0}, {"order": "spins opposed in 2/3 of the Mn–Mn pairs at 4.26 Å and 1/3 at 6.02 Å", "energy_meV_per_magnetic_atom": 92}, {"order": "spins opposed in 2/3 of the Mn–Mn pairs at 4.26 Å and none at 6.02 Å", "energy_meV_per_magnetic_atom": 181}]}, "ground_state": {"method": "r²SCAN", "program": "dft", "energy_above_hull_meV_per_atom": 0}, "notes_on_the_results": {"notes": ["By their coarse meshes of k-points, the list's energies can be several meV off.", "Spins are opposed in half of the Mn–Mn pairs at 4.26 Å and in all at 6.03 Å. The spins form alternating (111) layers, 3.5 Å apart.", "This is the lowest state found from four collinear starts. The list's distances and energies, per Mn, are from rougher runs with fewer k-points, on the structure relaxed from parallel spins. With the two compared states relaxed and with the full k-points, this state lies 113 meV per Mn below parallel spins.", "In its magnetic order, a distortion strains the crystal by up to 0.3%, which is averaged out in the structure that is given."]}}